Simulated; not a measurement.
{"material": "amorphous La₅₀Pb₅₀ oxide", "nominal_atomic_percent": {"La": 22.22, "O": 55.56, "Pb": 22.22}, "how_its_cells_were_made": "The learned potential PET-MAD-S 1.6 cooled 6 melts of about 99 atoms (starting temperature 3800 to 4500 K) at 83 to 99 K/ps, with its pressure corrected to DFT's, to 45% of their starting temperature, and then to 300 K in a few ps. VASP, in r²SCAN+rVV10 without spin, then relaxed each glass's atoms and volume at 0 K. Springs kept the hot anions from pairing. So fast a quench leaves more disorder than a real glass has, and the composition may really crystallise or unmix.", "cells": 6, "density": {"method": "The volume that VASP's r²SCAN+rVV10 gave after the learned potential's quench.", "known_error": "It was 4% from the measured density (root mean square) in 45 oxide glasses and dense films.", "caution": "Some of these results are doubtful; see the notes after them.", "g_per_cm3": 7.1, "notes_on_the_results": {"caution": ["In cell 6, 13% of the volume lies over 2.2 Å from any atom, where another cell of this glass has 3%. Such holes can put the density, the conductivity and the dielectric constants far under a dense film's."]}}, "thermal_conductivity": {"method": "Calculated by the harmonic theory of Allen and Feldman, in r²SCAN+rVV10 without spin, by our plane-wave PAW DFT code. That relaxed each cell's atoms again at its volume, to 0.003 eV/Å, and found its force constants by perturbation theory, at 500 eV and Γ. They were interpolated to 4×4×4 wavevectors, with the long-ranged forces of the Born charges. A mode's diffusivity sums its couplings to the others by the heat flux, and we gave that sum's delta function a Gaussian's standard deviation of 0.66 to 0.68 meV, which is four spacings of the lower half of the modes. The modes have Bose–Einstein statistics, and the structure is frozen at every temperature. Anharmonicity, the long free paths of sound waves, any electrons' heat and a film's interfaces are left out.", "known_error": "It usually reads low, and it failed its check on films. For about 55 bulk oxide glasses at room temperature, it gave a median 0.8 of the measured value, and 0.65 to 1.1 for eight in ten. About a quarter of those were measured as diffusivities, which we multiplied by our own heat capacities. For 19 oxide and nitride films the median was 0.8 too, but that range was 0.5 to 1.6, and it predicted the changes between one laboratory's films no better than assuming none. In–Zn and In–Ga–Zn oxides read 0.45 to 0.75, and no oxide of Hf or Zr could be checked. Other temperatures are nearly unchecked, and the cold values can be much lower still, as Si₃N₄'s was at 100 K.", "numerical_tests": "In tests on three to fourteen oxide cells each, other k-points, a higher cutoff or HSE06 moved the value at 300 K by under 2%. Twice the atoms moved Al₂O₃'s by 2%, and SiO₂'s by −1 ± 8%. VASP's force constants, with our own sum, agreed within 3% in two cells.", "cautions": ["Some of these results are doubtful; see the notes after them."], "at_300_k_w_per_m_k": 0.459, "its_standard_error_over_the_cells": 0.01, "by_cell_at_300_k_w_per_m_k": {"1": 0.468, "2": 0.446, "3": 0.462, "4": 0.485, "5": 0.48, "6": 0.411}, "thermal_diffusivity_at_300_k_mm2_per_s": 0.253, "by_temperature_w_per_m_k": {"100 K": 0.271, "150 K": 0.35, "200 K": 0.402, "250 K": 0.436, "300 K": 0.459, "400 K": 0.484, "500 K": 0.498, "600 K": 0.505}, "notes_on_the_results": {"cautions": ["In cell 1, the Bragg reflections are near or over our limit for a glass, so there may be some crystalline order."]}}, "minimum_thermal_conductivity": {"method": "Cahill and Pohl's formula, for comparison, with the speeds of sound from Voigt's averages of VASP's r²SCAN+rVV10 elastic constants. For those a learned potential proposed how the ions follow a strain.", "known_error": "For about 75 oxides and nitrides, the value at 300 K was a median 1.0 times the measured one, and 0.7 to 1.6 for eight in ten. Such cells' Young's moduli average about a fifth under the measured ones, so the speeds are probably a tenth low.", "longitudinal_and_transverse_speeds_km_per_s": [2.93, 1.54], "at_300_k_w_per_m_k": 0.44, "at_high_temperature_w_per_m_k": 0.45}, "thermodynamics": {"method": "Our harmonic sums over the same r²SCAN+rVV10 modes of our DFT code, at constant volume.", "known_error": "They weren't checked against measurements. They leave out anharmonicity, expansion, the glass transition and the configurational entropy.", "heat_capacity_j_per_g_k": {"100 K": 0.149, "150 K": 0.195, "200 K": 0.224, "250 K": 0.243, "300 K": 0.255, "400 K": 0.269, "500 K": 0.276, "600 K": 0.281}, "vibrational_entropy_at_300_k_j_per_k_and_mole_of_atoms": 31.2, "zero_point_energy_mev_per_atom": 42.8}, "vibrations": {"method": "Our sums over the same harmonic r²SCAN+rVV10 modes and Allen–Feldman diffusivities of our DFT code, with the cells pooled. A participation ratio is 1 where all atoms share a mode's energy equally.", "known_error": "They weren't checked against measurements. In four cells of various glasses, VASP's wavenumbers agreed within about 5 cm⁻¹ (root mean square). So small a cell describes the lowest band poorly, and overstates a localised mode's participation ratio.", "columns": ["per cent of the modes", "their mean diffusivity in mm²/s", "per cent of the conductivity at 300 K", "their mean participation ratio at Γ", "per cent of the infrared intensity at Γ, by the Born charges of every cell"], "by_wavenumber_per_cm": {"0 to 50": [8.7, 0.362, 14.0, 0.22, 0.3], "50 to 100": [17.8, 0.252, 20.0, 0.28, 1.4], "100 to 150": [12.8, 0.231, 12.9, 0.31, 3.0], "150 to 200": [10.4, 0.187, 8.3, 0.3, 8.9], "200 to 250": [8.6, 0.203, 7.2, 0.27, 15.9], "250 to 300": [9.6, 0.241, 9.1, 0.28, 21.7], "300 to 350": [9.4, 0.256, 8.9, 0.27, 19.4], "350 to 400": [6.7, 0.264, 6.1, 0.25, 12.5], "400 to 450": [4.3, 0.317, 4.4, 0.26, 6.9], "450 to 500": [4.8, 0.333, 4.8, 0.26, 4.9], "500 to 550": [4.3, 0.279, 3.3, 0.2, 3.2], "550 to 600": [2.4, 0.184, 1.1, 0.11, 1.6], "600 to 650": [0.2, 0.04, 0.0, 0.04, 0.1]}}, "dielectric_response": {"method": "Perturbation theory in r²SCAN+rVV10 by our DFT code, on a shifted 2×2×2 mesh, with the ions' part from the harmonic modes at Γ. One soft mode can dominate that part in a cell, so these are medians over every cell.", "known_error": "These weren't themselves checked against measurements. In 356 oxide cells both constants were a median 2% above those of a method in VASP, whose static constant erred by about 25% against measured oxides. That one was 1.6 to 1.8 times too high for five of nine films with much La or Zr, and only 0.4 to 0.6 of the four highest measured constants, those of Nb₂O₅, SrTa₂O₆, LaLuO₃ and a bismuth borate.", "electronic_dielectric_constant": 4.89, "static_dielectric_constant": 20.5, "mean_born_charges_e": {"La": 4.16, "O": -2.67, "Pb": 2.54}}, "run_times": ["r²SCAN+rVV10 relaxation, perturbation theory with a field and Allen–Feldman sums in our DFT code, 6 runs (99 atoms): 846 to 2,282 s each on 16 vCPUs (AMD EPYC)."]}